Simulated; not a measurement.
{"film": "amorphous In–Ga oxide (In:Ga = 1:1)", "defect": "one H in an oxygen vacancy", "method": "Plane-wave PAW DFT in VASP 6.6.1, with the potentials In_d, Ga_d_GW, Zn, O and H, at 450 eV, in a periodic amorphous cell of about 72 metal atoms, made self-consistent at the one k-point (¼, ¼, ¼). Each run begins with a rough one in PBEsol, which in a charged cell gives a BRMIX warning, as it starts from neutral atoms. Every run is a single point at a structure that r²SCAN relaxed in our DFT code, in a cell that a learned potential had quenched. A defect's structure is a minimum from a search about one site. It needn't be the lowest there, nor its charge the stable one. The cell has one defect for about 100 O, and a uniform background cancels any charge. Its O are matched to the perfect film's by the least movement, which also names any vacant site, and a distance from the defect is from the nearest of that site and its H. r²SCAN and LAK are meta-GGAs, and HSE06 is a screened hybrid. A quadrupole coupling, as NMR sees it, is C_Q = eQV_zz/h, where V_zz is the largest principal value in size of the electric field gradient at the nucleus, with the atoms at rest and no spin. η is that tensor's asymmetry, from 0 to 1, and near 1 the sign of C_Q means little. Q is 2.85783 for ²H, −25.58 for ¹⁷O, 772 for ¹¹⁵In, 107 for ⁷¹Ga and 122 for ⁶⁷Zn, in mb (Pyykkö, Mol. Phys. 116, 1328, 2018), the last good to 8%. The cores are frozen, so their polarisation is left out. The atoms described are any H, any hydroxyl's O, the nearest metal to any H on metal and, where electrons are trapped, the nearby metal or pair of metals whose spheres gain most s electrons in r²SCAN. Beside an H, those must also match the metals that hold the electrons in our DFT code. If that leaves no O or no metal, the most changed one is added, which is that within 4 Å whose 1s level the defect moves most, up or down. In, Ga and Zn count as bonded to O within 2.65, 2.35 and 2.5 Å, and to H within 2.45, 2.2 and 2.25, and H to O within 1.3.", "film's_making": "The film is modelled by 8 cubic, periodic and stoichiometric cells of 180 atoms, with no surface and no hydrogen of their own. A learned potential cooled each from a melt, at 10 K/ps from 1,900 to 700 K, at no pressure. r²SCAN relaxed the cells to zero pressure, though a cube keeps a shear stress of about 1 GPa, and aged them: it put a vacancy (neutral, and +2) or a proton at each O, or a hydride beside each metal atom, relaxed, undid that and relaxed again, and kept any form that was over 0.04 eV lower with no O–O or metal–metal bond. A wider search can still find lower ones. A sputtered or ALD film isn't made so, and its structure may differ.", "known_errors": "Against PySCF's r²SCAN with all electrons in 11 small molecules, the gradients at In, Ga and Zn were on average 10 to 12% too small with the usual potentials, and 2 to 4% with semicore ones, which free the next s and p shells. With either they were about 4% too small at O, and 3% too large at H. In four cells of amorphous InGaZnO₄, semicore potentials raised In's by 10%, Ga's by 9% and Zn's by 4%. No value here is corrected for that. In five defects' cells with the usual potentials, a cutoff of 600 eV or four k-points moved an element's in r²SCAN by under 1% on average. No larger cell was tried, and no second code has repeated a film.", "lab_check": "Against seven measured couplings of Zn, Ga and O in crystalline oxides and hydroxides, r²SCAN's median miss was 20%, which misses our bar of 15%, LAK's 20% and HSE06's 18%. r²SCAN's were 20 to 26% too small at three Ga, 43% at the one Zn, and up to 17% too large at three O. With semicore potentials, which we tried afterwards, its median miss was 18%. We found none at In or H, or in a film.", "series": "Quadrupole couplings: single H atoms in oxygen vacancies in amorphous In–Ga oxide (In:Ga = 1:1)", "cell": {"name": "cell 3, site 111, from a later search", "atoms_with_no_defect": "In36 Ga36 O108", "side_Å": 13.2, "film's_density_g/cm³": 6.02}, "charge": "−1", "hydrogen_is": "H on metal", "metals_about_the_vacant_site_in_the_perfect_film": "InGa2", "atoms_within_4_Å_of_the_defect_or_described_below,_by_their_numbers_in_this_cell,_xyz_in_Å": "the vacant site: -0.49 -1.41 -0.67; H 179: 0.00 0.00 0.00; Ga 66: -0.85 -2.92 -0.52; Ga 54: -0.16 -1.04 -2.16; In 13: -1.48 -0.33 1.05; In 10: 0.22 1.88 -0.60; O 164: 2.36 0.69 0.10; O 152: -1.92 1.63 -0.07; O 167: 0.36 0.78 -2.37; O 94: 0.01 -0.08 2.55; O 165: -1.77 -2.37 1.32; O 113: -3.09 -0.67 -0.50; O 131: 1.72 -1.47 -2.26; O 83: 0.24 -3.91 0.65; In 14: 1.83 0.77 2.24; O 173: -1.29 -1.40 -3.64; O 79: -2.03 -4.06 -1.41; Ga 44: 2.90 -0.29 -1.35; O 75: 1.26 2.72 1.20; Ga 52: -3.40 1.06 -1.12; O 128: -2.62 0.63 2.64; Ga 59: -0.59 -3.80 2.31; Ga 39: -4.36 -1.94 -0.85; In 31: 2.11 -3.35 -2.91; O 122: -0.31 3.92 -0.63", "about_this_form": ["Its H is bonded as at charge +1, and metals nearby trap the two further electrons. Except in Ga-rich films with no In, such forms nearly always lie over their site's form at +1 in HSE06, even with the Fermi level at the conduction edge."], "nuclei": [{"nucleus": "²H of atom 179", "is": "an H on metal", "neighbours_(and_how_many_O_each_metal_has)": "In at 1.84 Å (5 O), In at 1.99 Å (5 O); nearest O at 2.46 and 2.52 Å", "C_Q_MHz": {"r²SCAN": 0.042, "LAK": 0.045, "HSE06": 0.043}, "η": {"r²SCAN": 0.51, "LAK": 0.49, "HSE06": 0.52}}, {"nucleus": "¹⁷O of atom 152", "is": "the most changed O within 4 Å", "neighbours_(and_how_many_O_each_metal_has)": "Ga at 1.89 Å (4 O), In at 2.09 Å (5 O), In at 2.22 Å (5 O), In at 2.30 Å (5 O)", "from_the_defect_Å": 2.52, "in_the_perfect_film": "Ga at 1.96 Å (4 O), In at 2.16 Å (6 O), In at 2.20 Å (5 O), In at 2.21 Å (6 O)", "moved_from_there_Å": 0.24, "in_the_perfect_film_in_r²SCAN": {"C_Q_MHz": 2.98, "η": 0.7}, "C_Q_MHz": {"r²SCAN": 3.4, "LAK": 3.28, "HSE06": 3.48}, "η": {"r²SCAN": 0.51, "LAK": 0.57, "HSE06": 0.46}}, {"nucleus": "¹¹⁵In of atom 13", "is": "the nearest metal to an H on metal", "neighbours": "O at 2.08, 2.13, 2.18, 2.26 and 2.30 Å; H at 1.84 Å; nearest metal Ga at 3.09 Å", "from_the_defect_Å": 1.84, "in_the_perfect_film": "O at 2.07, 2.09, 2.18, 2.18, 2.21 and 2.22 Å; nearest metal Ga at 2.97 Å", "moved_from_there_Å": 0.17, "in_the_perfect_film_in_r²SCAN": {"C_Q_MHz": 161, "η": 0.68}, "C_Q_MHz": {"r²SCAN": -111, "LAK": -112, "HSE06": -114}, "η": {"r²SCAN": 0.39, "LAK": 0.39, "HSE06": 0.43}}, {"nucleus": "⁷¹Ga of atom 66", "is": "a metal with a share of the trapped electrons", "neighbours": "O at 1.86, 1.88 and 2.13 Å; nearest metal Ga at 2.58 Å", "from_the_defect_Å": 1.56, "in_the_perfect_film": "O at 1.81, 1.82, 1.84 and 1.97 Å; nearest metal Ga at 2.84 Å", "moved_from_there_Å": 0.39, "s_electrons_gained_in_r²SCAN": 0.11, "in_the_perfect_film_in_r²SCAN": {"C_Q_MHz": 29.9, "η": 0.19}, "C_Q_MHz": {"r²SCAN": 35.1, "LAK": 36.0, "HSE06": 36.0}, "η": {"r²SCAN": 0.46, "LAK": 0.51, "HSE06": 0.47}}, {"nucleus": "⁷¹Ga of atom 54", "is": "a metal with a share of the trapped electrons", "neighbours": "O at 1.89, 1.91 and 1.93 Å; nearest metal Ga at 2.58 Å", "from_the_defect_Å": 1.56, "in_the_perfect_film": "O at 1.83, 1.84, 1.84 and 1.89 Å; nearest metal Ga at 3.15 Å", "moved_from_there_Å": 0.34, "s_electrons_gained_in_r²SCAN": 0.07, "in_the_perfect_film_in_r²SCAN": {"C_Q_MHz": 18.7, "η": 0.4}, "C_Q_MHz": {"r²SCAN": 25.2, "LAK": 25.9, "HSE06": 26.1}, "η": {"r²SCAN": 0.57, "LAK": 0.62, "HSE06": 0.59}}], "other_atoms_within_4_Å": {"columns": "the atom (and its neighbours), its distance from the defect in Å, C_Q in MHz in the perfect film in r²SCAN, the same here in r²SCAN, LAK and HSE06, and η here in r²SCAN", "rows": ["In 10 (5 O and 1 H, was 5 O) 1.99 318 -273 -268 -289 0.59", "O 164 (In3Ga) 2.46 -1.98 -3.04 -2.86 -3.22 0.80", "O 167 (In2Ga) 2.52 5.58 5.57 5.23 5.82 0.30", "O 94 (In3) 2.55 4.32 3.53 3.22 3.76 0.68", "O 165 (InGa3) 2.56 -2.74 3.04 -2.90 3.19 0.98", "O 113 (InGa2) 2.71 4.61 3.97 3.65 4.24 0.52", "O 131 (InGa2) 2.72 6.33 6.11 5.72 6.38 0.50", "O 83 (InGa2) 2.93 5.14 5.01 4.60 5.30 0.58", "In 14 (6 O) 3.00 -235 -235 -234 -248 0.38", "O 173 (In2Ga) 3.08 4.84 5.15 4.75 5.38 0.58", "O 79 (InGa2) 3.15 5.16 4.98 4.61 5.21 0.22", "Ga 44 (4 O) 3.22 -14.5 16.0 15.9 16.5 0.72", "O 75 (In4Ga) 3.23 -1.85 1.96 1.85 2.04 0.94", "Ga 52 (4 O) 3.73 23.4 22.9 22.9 23.7 0.50", "O 128 (In3Ga) 3.77 -2.27 -2.18 -2.09 -2.24 0.21", "Ga 59 (5 O) 3.82 15.7 13.8 14.0 14.4 0.42", "Ga 39 (4 O) 3.91 7.6 9.4 9.4 9.7 0.29", "In 31 (5 O) 3.94 -311 -309 -307 -329 0.59", "O 122 (In2Ga) 3.98 5.60 5.85 5.47 6.11 0.38"]}, "run_times": ["r²SCAN ground state, with core levels and field gradients, in VASP, 2 runs (180 atoms): 501 to 577 s each on 16 vCPUs (Intel Xeon).", "LAK ground state, with core levels and field gradients, in VASP (180 atoms): 889 s on 16 vCPUs (AMD EPYC).", "HSE06 ground state, with core levels and field gradients, in VASP (180 atoms): 5,436 s on 16 vCPUs (Intel Xeon)."]}